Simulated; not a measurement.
{"step": "Al(CH2CHCH2)(N(CH3)2)2* → Al(CH2CHCH2)(N(CH3)2)* + N(CH3)2*", "face": "Ni₂Al₃(10-11)", "about": "Part of a network of reactions for the thermal atomic layer deposition of Ni2Al3 on itself. The slab was cut from the crystal at rev-vdW-DF2's lattice (a = 4.023, c = 4.895 Å), and is 8.5 Å thick, with its lowest 56% of atoms held and Al outermost. In rev-vdW-DF2 it had the lowest surface energy of 27 endings of 9 low-index faces that aren't polar, each in its smallest cell, at chemical potentials midway between those of the film's equilibria with its two neighbouring solids. In rev-vdW-DF2's tests of this slab with Cl, CO and an adatom, a finer k-mesh than the energies' moved an energy of adsorption by up to 0.01 eV (0.9%), a wider cell (where the site was the same) by 0.01 eV (0.9%), and more held layers by 0.04 eV (2.9%), where the percentages are of those energies' mean size.", "method": "Plane-wave PAW DFT in our DFT code. rev-vdW-DF2 made the structures and vibrations, from starts that learned potentials proposed, and r²SCAN+rVV10, optB88-vdW and RPBE are single points on those structures. optB88-vdW is close kin to rev-vdW-DF2, so their agreement shows little, and RPBE has no dispersion, so it binds large fragments too weakly. A star marks what is adsorbed. Each fragment is alone in its cell on a clean face, where a film that grows is crowded and rough. Energies are electronic, with no zero-point energy unless they say so. The slab is Al96Ni48, with its lowest 80 atoms held, in a cell of 1.93 nm² by 27.5 Å, with a dipole correction. Its k-mesh is 2×2 shifted for structures and 3×3 for energies, which are extrapolated from a Gaussian smearing of 0.2 eV. Each energy had a search for lower electronic states. rev-vdW-DF2's also tested for a magnet, and the other methods have spin only where it found one. Wavenumbers are with the slab held still, so by the reduced mass the stretch of a bond to one of its atoms is too low, by up to about half where that atom is much the lighter. Reactants and products are each at their lowest found, and apart, from runs that aren't among those timed here. Free molecules and solids were relaxed in rev-vdW-DF2 too, in cells and meshes of their own, and each method has one cutoff for them and the slab. Atoms count as bonded within 1.22 times the sum of their covalent radii plus 0.1 Å, and hollows of different stacking aren't told apart.", "search": "The learned potential PET-MAD began 18 scans and 40 guesses with the bonds half made, and refined the lowest, which it also tried at 24 other places. Another learned potential climbed from 32 copies of the lowest tops. DFT tried 4 of the lowest paths, and a lower one may exist. Moves between sites and conformers are taken to be faster than the step. One calculator jumped between all these structures, which is the likely cause of any warning on its trajectory's energy.", "known_errors": ["Against 15 barriers of small molecules on Ru, Rh, Ir and NiAl, derived from measurements (three are those of functionals that match molecular beams, one of them RPBE), the mean absolute error was 0.41 eV (46% of the mean size) in rev-vdW-DF2, 0.50 (55%) in r²SCAN+rVV10, 0.35 (39%) in optB88-vdW and 0.16 (18%) in RPBE. On average rev-vdW-DF2 put the 7 from the gas 0.56 eV (77%) too low, the 5 splittings on the surface 0.29 eV (31%) too low and the 3 recombinations 0.28 eV (22%) too high. In rev-vdW-DF2, 29 differences between them of over 0.2 eV (0.87 on average) were 58% off, and 86% had the right sign. So rev-vdW-DF2 missed our pass mark (0.2 eV and 25%, with differences under 50% off and 85% right in sign). RPBE met it. Trends between faces are barely tested. No measured case had a halogen, a precursor or a large ligand, or was on Mo or a silicide.", "In all 26 whole reactions that were checked against tabulated enthalpies (of metal halides, carbonyls and RuO₄), all four methods put the way from the gaseous precursor to the film too far uphill, by a mean 1.6 to 1.9 eV a molecule (47% to 57% of the mean size). Their spread doesn't show this error, and how it's shared among the steps is unknown.", "A random 162 steps were searched again on PET-MAD alone, about three times as hard and from another seed. In rev-vdW-DF2 its top was over 0.1 eV lower (about 14% of a typical barrier) in 24, and that much higher in 11. Only 10 of the lower ones were converged saddles that lead to the products, and those were at most 0.5 eV lower.", "As a test of the program alone, VASP made r²SCAN+rVV10 single points on the same structures for 1099 steps of smaller fragments without spin. Its barriers differed from our DFT code's by a mean 0.004 eV (0.6% of their mean size), and by at most 0.03."], "outcome": "The top is a saddle that was converged on DFT's forces, with a negative curvature along its mode. DFT relaxations from its two sides gave the structures before and after it. Those could stop at 0.05 eV/Å, so either may be a shelf and no true minimum.", "top_above_the_reactants_eV": {"rev-vdW-DF2": 0.66, "r²SCAN+rVV10": 0.7, "optB88-vdW": 0.68, "RPBE": 0.6, "range": "0.10 eV, 15% of their mean size (0.04 eV without RPBE)"}, "top_above_the_free_molecule_eV": {"rev-vdW-DF2": -2.77, "r²SCAN+rVV10": -3.01, "optB88-vdW": -2.79, "RPBE": -0.85, "range": "2.16 eV, 92% of their mean size (0.24 eV without RPBE)", "signs": "agree"}, "reaction_energy_eV": {"rev-vdW-DF2": -0.62, "r²SCAN+rVV10": -0.61, "optB88-vdW": -0.6, "RPBE": -0.97, "range": "0.37 eV, 53% of their mean size (0.02 eV without RPBE)", "signs": "agree"}, "rates": {"about": "By transition-state theory, at kT/h over the highest in free energy of the top and the two sides, with no tunnelling, diffusion or count of equivalent paths. Where two fragments meet, a constant is per site, and is to be multiplied by both coverages. The adsorbate's atoms vibrate harmonically on a rigid slab, with imaginary modes and those under 50 cm⁻¹ raised to that, which understates the entropy of what is loosely bound.", "°C": [200, 300, 400], "forward": {"rev-vdW-DF2_zero_point_change_to_the_top_eV": -0.05, "rev-vdW-DF2_prefactor_over_the_top_at_300_°C_per_s": "7.9e+12", "log10_rate_constant_per_s": {"rev-vdW-DF2": [6.3, 7.5, 8.3], "r²SCAN+rVV10": [5.9, 7.1, 8.0], "optB88-vdW": [6.1, 7.3, 8.2], "RPBE": [6.9, 8.0, 8.8], "range": [1.0, 0.9, 0.8], "range_without_RPBE": [0.4, 0.4, 0.3]}}, "backward": {"rev-vdW-DF2_zero_point_change_to_the_top_eV": -0.01, "rev-vdW-DF2_prefactor_over_the_top_at_300_°C_per_s": "3.7e+12", "log10_rate_constant_per_s": {"rev-vdW-DF2": [-1.0, 1.3, 3.0], "r²SCAN+rVV10": [-1.3, 1.1, 2.9], "optB88-vdW": [-1.1, 1.3, 3.0], "RPBE": [-4.1, -1.1, 0.9], "range": [3.1, 2.4, 2.1], "range_without_RPBE": [0.3, 0.2, 0.1]}}, "from_the_gas": {"about": "Of an ideal gas that is trapped at every collision, and then either leaves or takes this step, on 15 sites a nm².", "collisions_per_site_and_s_at_10_Pa": [6500.0, 5900.0, 5400.0], "log10_chance_per_collision": {"rev-vdW-DF2": [0.0, 0.0, 0.0], "r²SCAN+rVV10": [0.0, 0.0, 0.0], "optB88-vdW": [0.0, 0.0, 0.0], "RPBE": [-0.3, -1.6, -2.7], "range": [0.3, 1.6, 2.7], "range_without_RPBE": [0.0, 0.0, 0.0]}}}, "in_rev-vdW-DF2": {"apart": {"Al(CH2CHCH2)(N(CH3)2)2*": "Al to 4 Al; C to 1 Al (×2); N to 1 Al (×2)", "Al(CH2CHCH2)(N(CH3)2)*": "Al to 4 Al; C to 1 Al (×2); N to 1 Al", "N(CH3)2*": "N to 2 Al"}, "along_the_path": {"before": {"eV_against_the_top_on_the_structures_mesh": -0.66, "parting_Al1–N23_Å": 1.98, "bonded": "Al to 4 Al; C to 1 Al (×2); N to 1 Al (×2)"}, "top": {"eV_against_the_top_on_the_structures_mesh": 0.0, "parting_Al1–N23_Å": 2.97, "bonded": "Al to 4 Al; C to 1 Al (×2); N to 1 Al (×2)"}, "after": {"eV_against_the_top_on_the_structures_mesh": -0.49, "parting_Al1–N23_Å": 3.63, "bonded": "Al to 4 Al; C to 1 Al (×2); N to 1 Al; N to 2 Al"}}, "at_the_top": {"bonds_to_the_slab_Å": {"Al1–Al(s)": [2.65, 2.71, 2.84, 2.93], "C5–Al(s)": [2.26], "C7–Al(s)": [2.02], "N14–Al(s)": [2.04], "N23–Al(s)": [1.92]}, "own_bonds_Å": {"Al1–C2": 1.95, "Al1–C5": 2.34, "C2–C5": 1.54, "C5–C7": 1.53, "Al1–N14": 1.98, "C10–N14": 1.48, "N14–C15": 1.48, "C19–N23": 1.46, "N23–C24": 1.46}, "bader_charge_e": -2.48, "bader_charges_e": {"Al1": 1.25, "C2": -0.64, "C5": -0.66, "C7": -0.62, "C10": 0.29, "N14": -1.51, "C15": 0.29, "C19": 0.31, "N23": -1.38, "C24": 0.33}, "work_function_eV": {"clean": 3.88, "with_it": 3.53}, "largest_move_of_a_slab_atom_Å": 0.55, "wavenumbers_cm-1": "164i 83 96 99 116 126 134 163 176 187 204 233 235 248 255 258 272 280 287 300 310 345 394 438 479 508 528 585 611 648 813 892 906 918 942 994 1004 1017 1029 1055 1068 1070 1094 1112 1115 1129 1158 1199 1206 1242 1353 1372 1379 1380 1399 1402 1406 1417 1421 1431 1436 1441 1448 1454 2844 2848 2863 2878 2880 2885 2889 2909 2924 2929 2938 2940 2946 2971 3007 3044 3055", "structure_Å": "Al1 0.00 0.00 2.05; C2 0.64 -1.18 3.45; H3 -0.01 -2.01 3.79; H4 1.10 -0.69 4.32; C5 1.64 -1.63 2.37; H6 2.66 -1.29 2.60; C7 1.63 -3.14 2.11; H8 2.28 -3.64 2.86; H9 0.61 -3.53 2.29; C10 0.33 2.77 2.89; H11 0.16 2.49 3.95; H12 -0.64 2.98 2.42; H13 0.93 3.69 2.87; N14 1.03 1.69 2.17; C15 2.36 1.54 2.80; H16 2.89 2.51 2.77; H17 2.27 1.23 3.85; H18 2.96 0.80 2.26; C19 -3.09 0.03 2.82; H20 -4.19 0.02 3.02; H21 -2.84 -0.89 2.27; H22 -2.58 -0.02 3.81; N23 -2.71 1.22 2.07; C24 -3.05 2.40 2.86; H25 -2.55 2.39 3.85; H26 -2.76 3.33 2.35; H27 -4.14 2.46 3.05; Al(s) 1.00 1.85 0.14; Al(s) -1.09 -1.27 -0.09; Al(s) -1.95 1.32 0.31; Al(s) 1.63 -0.98 0.20; Al(s) 2.11 -3.72 0.23"}}, "notes": ["Whatever has over nine atoms other than H is in a wider cell than the rest. Each energy is taken against its own cell's clean slab.", "No barrier was sought between the gas and its adsorbed state."], "run_times": ["a search for a fragment's poses with the learned potential PET-MAD (171 atoms): 2,277 s on 16 vCPUs (Intel Xeon).", "a search for a step's saddles with the learned potential PET-MAD (171 atoms): 1,897 s on 16 vCPUs (Intel Xeon).", "rev-vdW-DF2 search for a saddle and its ends in our DFT code, with the learned potential PET-MAD choosing the steps, 2 runs (171 atoms): 1,700 to 3,160 s each on 16 vCPUs (AMD EPYC, Intel Xeon).", "rev-vdW-DF2 relaxation of a slab in our DFT code (144 atoms): 128 s on 16 vCPUs (Intel Xeon).", "rev-vdW-DF2 single point on a slab in our DFT code, with a search for lower electronic states, 2 runs (144 atoms): 99 to 707 s each on 16 vCPUs (AMD EPYC, Intel Xeon).", "r²SCAN+rVV10 single point on a slab in our DFT code, with a search for lower electronic states, 2 runs (144 to 171 atoms): 301 to 380 s each on 16 vCPUs (AMD EPYC, Intel Xeon).", "optB88-vdW single point on a slab in our DFT code, with a search for lower electronic states, 2 runs (144 to 171 atoms): 102 to 381 s each on 16 vCPUs (AMD EPYC, Intel Xeon).", "RPBE single point on a slab in our DFT code, with a search for lower electronic states, 2 runs (144 to 171 atoms): 76 to 376 s each on 16 vCPUs (AMD EPYC, Intel Xeon).", "searches for saddles and their ends with a learned potential, and not DFT (171 atoms): 25 s on one shared H100.", "a run of our DFT code that needed more memory (171 atoms): 774 s on 16 vCPUs (Intel Xeon).", "rev-vdW-DF2 single point on a slab in our DFT code, with a search for lower electronic states (171 atoms): 598 s on 32 vCPUs (Intel Xeon).", "rev-vdW-DF2 force constants of an adsorbate by finite differences in our DFT code, 5 runs (171 atoms): 1,090 to 3,553 s each on 16 vCPUs (AMD EPYC, Intel Xeon)."]}